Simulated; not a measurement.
{"formula": "LuIrGe", "space_group": "Pnma", "property": "Bader charges", "method": {"name": "r²SCAN, with Bader's analysis of the density", "program": "our DFT code", "known_error": "In our tests on over 100 crystals, our DFT code's and VASP's mean charges of an element differed by 0.01 e in the median, and by about 0.3 e at most, in perchlorates, where our DFT code's match a calculation with all the electrons."}, "notes": ["A Bader charge is not an oxidation state: in a salt it's usually smaller, and in an alloy it also counts how the atoms share the space.", "Our own script averages the atoms' charges, and gives any maximum of the density on a bond between two like atoms of a non-metal or metalloid to those atoms.", "Electrons between the atoms, as in an electride, count as an atom's unless the density has a maximum there.", "The values leave out spin–orbit coupling."], "values": {"mean_charges_e": {"Lu": 1.68, "Ir": -1.47, "Ge": -0.21}, "mean_basin_volumes_Å3": {"Lu": 13.8, "Ir": 23.2, "Ge": 16.3}}, "structure": {"cell": {"a": 6.697, "b": 4.215, "c": 7.554}, "sites": [["Lu", "4c", 0.0099, 0.25, 0.1907], ["Ir", "4c", 0.1612, 0.25, 0.5626], ["Ge", "4c", 0.2883, 0.25, 0.8851]], "relaxed_in": "r²SCAN", "starting_structure": "a measured one from the Crystallography Open Database"}, "ground_state": {"method": "r²SCAN", "program": "our DFT code", "energy_above_hull_meV_per_atom": 0, "magnetic_order": "none"}, "run_times": {"this_property": ["Our DFT code, r²SCAN single point with Bader charges (12 atoms, 432 k-points): 25 s on 16 vCPUs (AMD EPYC)."]}}